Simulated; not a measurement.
{"formula": "Ag3GaAl4", "space_group": "Pmn2_1", "property": "relaxed structure and formation energy", "method": {"name": "r²SCAN", "program": "dft", "known_error": "On alloys and other crystals with few anions or none in our tests, it missed measured formation enthalpies by 0.05 eV per atom and volumes by 1.5% on average. Its competing phases and elements may have used any of our builds. Put on one zero, their energies agreed within 0.13 meV per atom in nine of ten, but about one magnetic run in fifty ended in another state."}, "notes": ["The hull is built from a list of measured and predicted phases of these elements, in the same method. Most of those were relaxed by a learned potential and then loosely by DFT, which in a few left the potential's cell as it was.", "In our tests the cohesive energies of 22 transition metals missed by 0.4 eV per atom on average, and a compound carries its elements' errors in proportion.", "The states at the Fermi level are averaged over about 0.1 eV.", "A label such as Ag1 counts that element's sites, in the structure's order.", "The formation energy is relative to fcc Ag, α-Ga and fcc Al.", "Our list of phases has no other structure of this formula, so none was compared."], "structure": {"cell": {"a": 8.193, "b": 4.655, "c": 7.3}, "sites": [["Ag", "2a", 0, 0.1138, 0], ["Ag", "4b", 0.1993, 0.1395, 0.3334], ["Ga", "2a", 0, 0.6268, 0.2104], ["Al", "2a", 0, 0.1244, 0.6274], ["Al", "2a", 0, 0.6105, 0.8316], ["Al", "4b", 0.1896, 0.6314, 0.5165]], "relaxed_in": "r²SCAN", "before_relaxation": {"source": "a calculated one from the Alexandria database", "space_group": "P2_1", "cell": {"a": 4.684, "b": 7.627, "c": 8.001, "beta": 93.9}, "sites": [["Ag", "2a", 0.1046, 0, 0.2472], ["Ag", "2a", 0.1105, 0.6671, 0.4386], ["Ag", "2a", 0.1484, 0.6642, 0.0522], ["Ga", "2a", 0.3836, 0.2901, 0.7438], ["Al", "2a", 0.1165, 0.3649, 0.2529], ["Al", "2a", 0.3668, 0.9784, 0.9415], ["Al", "2a", 0.3926, 0.9753, 0.5581], ["Al", "2a", 0.3969, 0.6681, 0.7476]]}}, "values": {"formation_energy_eV_per_atom": 0.074, "energy_above_hull_meV_per_atom": 106, "cohesive_energy_eV_per_atom": 3.15, "band_gap_eV": 0.0, "states_at_fermi_level_per_eV_per_atom": 0.33, "unenhanced_sommerfeld_coefficient_mJ_per_K2_per_mol_of_atoms": 0.78, "density_g_per_cm3": 5.98, "volume_Å3_per_atom": 17.4, "magnetic_order": "none", "dimensions_of_bonding": 3, "is_polar": true, "nearest_neighbours_Å": {"Ag–Al": 2.62, "Ga–Al": 2.72}, "neighbours": {"Ag1": "5 Al at 2.62 to 2.81 Å, 2 Ga at 2.74 and 2.84 Å and 4 Ag (2 at 2.93 and 2 at 2.99 Å)", "Ag2": "6 Al (5 at 2.65 to 2.73 and 1 at 3.14 Å), 3 Ag (1 at 2.93, 1 at 2.99 and 1 at 3.27 Å) and 2 Ga at 2.94 and 3.03 Å", "Ga": "5 Al (2 at 2.72, 1 at 2.77 and 2 at 3.15 Å) and 6 Ag at 2.74 to 3.03 Å", "Al1": "5 Ag (2 at 2.70, 1 at 2.72 and 2 at 3.14 Å) and 6 Al at 2.71 to 2.94 Å", "Al2": "4 Ag (1 at 2.62, 1 at 2.65 and 2 at 2.73 Å), 6 Al at 2.71 to 3.09 Å and 1 Ga at 2.77 Å", "Al3": "4 Ag at 2.65 to 2.81 Å, 2 Ga at 2.72 and 3.15 Å and 5 Al at 2.78 to 3.11 Å"}, "lowest_mixture_of_other_formulas": [{"formula": "AgAl", "space_group": "Pmmn", "share_of_atoms": 0.75, "formation_energy_eV_per_atom": -0.043, "structure_is_from": "Alexandria"}, {"formula": "Al", "share_of_atoms": 0.125}, {"formula": "Ga", "share_of_atoms": 0.125}], "energy_above_that_mixture_meV_per_atom": 106}, "notes_on_the_results": {"notes": ["DFT reaches this structure both by itself and after a learned potential has taken the relaxation's first steps. No distortion of lower symmetry was looked for, except any that an order of spins or orbitals brings, so the crystal may be unstable against one.", "The crystal's relaxation began in space group P2_1 with 16 atoms in the primitive cell, and ended within 0.03 Å of the higher symmetry of space group Pmn2_1.", "No lower state came from starting with parallel spins."]}, "run_times": {"relaxation_and_ground_state": ["The learned potential PET-MAD, first guess at the structure, which DFT may not use (16 atoms): 15 s on 4 vCPUs (AMD EPYC).", "r²SCAN single point, 4 runs (16 atoms): from 33 s (128 k-points, light settings) to 43 s (45 k-points, spin-polarised) on 4 vCPUs (Intel Xeon), summing to 2.5 min.", "r²SCAN single point, 6 runs (16 atoms): from 14 s (128 k-points, spin-polarised, light settings) to 50 s (350 k-points) on 16 vCPUs (Intel Xeon), summing to 2.4 min.", "r²SCAN relaxation, 5 runs (16 atoms): from 24 s (54 k-points, 7 steps) to 2.6 min (350 k-points, 14 steps) on 16 vCPUs (Intel Xeon), summing to 6.5 min.", "r²SCAN single point with band energies (16 atoms, 168 k-points, bands at 256 k-points): 38 s on 16 vCPUs (Intel Xeon).", "Together these used 2.7 vCPU-hours."]}}